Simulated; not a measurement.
{"formula": "Cu2Au3Ga", "space_group": "Cmmm", "property": "electric field gradients and quadrupole couplings", "method": {"name": "r²SCAN", "program": "dft", "known_error": "These runs use's own PAW data, which differ from the ground state's."}, "notes": ["The gradients are for atoms at rest. Vzz is the tensor's principal value of largest size. A coupling is the size of eQVzz/h, for the isotope's tabulated quadrupole moment Q (Stone, IAEA, INDC(NDS)-0833, 2021). A site's number counts its element's sites in the structure's order.", "Spin–orbit coupling is left out, which can move the gradients at and beside Au. In our tests it moved some heavy elements' by next to nothing, and Bi's in Bi₂Se₃ by over half."], "caution": "Some of these results are doubtful; see the notes after them.", "values": {"sites": {"Cu1": {"Vzz_1e21_V_per_m2": -0.66, "asymmetry": 0.54, "isotope": "63Cu", "quadrupole_coupling_size_MHz": 3.53, "highest_NQR_line_MHz": 1.85}, "Cu2": {"Vzz_1e21_V_per_m2": -1.58, "asymmetry": 0.52, "isotope": "63Cu", "quadrupole_coupling_size_MHz": 8.4, "highest_NQR_line_MHz": 4.38}, "Cu3": {"Vzz_1e21_V_per_m2": 1.12, "asymmetry": 0.38, "isotope": "63Cu", "quadrupole_coupling_size_MHz": 5.96, "highest_NQR_line_MHz": 3.05}, "Au1": {"Vzz_1e21_V_per_m2": -3.32, "asymmetry": 0.34, "Vzz_axis": "along a", "isotope": "197Au", "quadrupole_coupling_size_MHz": 43.9, "highest_NQR_line_MHz": 22.4}, "Au2": {"Vzz_1e21_V_per_m2": -4.23, "asymmetry": 0.9, "Vzz_axis": "towards a neighbouring Cu", "isotope": "197Au", "quadrupole_coupling_size_MHz": 56.0, "highest_NQR_line_MHz": 31.5}, "Ga": {"Vzz_1e21_V_per_m2": 1.5, "asymmetry": 0.21, "isotope": "69Ga", "quadrupole_coupling_size_MHz": 6.19, "highest_NQR_line_MHz": 3.12}}}, "structure": {"cell": {"a": 4.34, "b": 13.092, "c": 6.396}, "sites": [["Cu", "2a", 0, 0, 0], ["Cu", "2d", 0, 0, 0.5], ["Cu", "4i", 0, 0.3315, 0], ["Au", "4l", 0, 0.5, 0.2373], ["Au", "8n", 0, 0.167, 0.2482], ["Ga", "4j", 0, 0.3428, 0.5]], "relaxed_in": "r²SCAN", "starting_structure": "a calculated one from the Alexandria database"}, "ground_state": {"method": "r²SCAN", "program": "dft", "energy_above_hull_meV_per_atom": 43, "magnetic_order": "none"}, "notes_on_the_results": {"notes": ["At Au1, a coarser mesh of k-points changes the gradient by 8%.", "By Löwdin's projections in the DFT code, Au1's d orbitals hold 9.71 electrons, and dxy + dx²−y² − (dxz + dyz)/2 − dz² is −0.04, with z along the axis of Vzz; Au2's d orbitals hold 9.70 electrons, and dxy + dx²−y² − (dxz + dyz)/2 − dz² is −0.02, with z along the axis of Vzz. These counts move charge from anions to cations, so they compare only between sites with like neighbours, and to about 0.03 electron. A positive imbalance makes Vzz more positive, but uneven p orbitals, which aren't counted, often outweigh it.", "The gradient at Au1 and Au2 is less sure than the known error says. Those of linear gold(I) were 11 to 38% too small, and those of square-planar gold(III) up to 1.9 mm/s off, most of all where the measured one is near zero.", "At Cu1, Cu2, Cu3 and Ga, a coarser mesh of k-points may change the gradient by up to a quarter, or by 0.04 × 10²¹ V/m² where it is small.", "Where the asymmetry is near 1, Vzz's sign and axis say little."]}, "run_times": {"this_property": ["r²SCAN single point with electric field gradients (12 atoms, 1,050 k-points): 48 s on 4 vCPUs (Intel Xeon).", "r²SCAN single point with electric field gradients on a coarser k-mesh as a check (12 atoms, 480 k-points): 41 s on 4 vCPUs (Intel Xeon).", "r²SCAN single point (12 atoms, 480 k-points): 71 s on 4 vCPUs (Intel Xeon).", "Together these used 11 vCPU-minutes."]}}